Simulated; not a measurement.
{"step": "SiBr3Cl* → SiBr2Cl* + Br*", "face": "ScSi(010)", "about": "Part of a network of reactions for the thermal atomic layer deposition of ScSi on itself. The slab was cut from the crystal at rev-vdW-DF2's lattice (a = 3.975, b = 9.870, c = 3.658 Å), and is 7.6 Å thick, with its lowest 50% of atoms held and Sc and Si outermost. In rev-vdW-DF2 it had the lowest surface energy of 26 endings of 9 low-index faces that aren't polar, each in its smallest cell, at chemical potentials midway between those of the film's equilibria with its two neighbouring solids. In rev-vdW-DF2's tests of this slab with Cl, CO and an adatom, a finer k-mesh than the energies' moved an energy of adsorption by up to 0.01 eV (0.6%), a wider cell (where the site was the same) by 0.007 eV (0.3%), and more held layers by 0.02 eV (1.1%), where the percentages are of those energies' mean size. Its low work function can bring the program's warning of density in the vacuum, but 7.5 Å more vacuum moved the energies of HN(CH₃)₂, CH₃ and Br by at most 0.001 eV (0.1% of their binding).", "method": "Plane-wave PAW DFT in our DFT code. rev-vdW-DF2 made the structures and vibrations, from starts that learned potentials proposed, and r²SCAN+rVV10, optB88-vdW and RPBE are single points on those structures. optB88-vdW is close kin to rev-vdW-DF2, so their agreement shows little, and RPBE has no dispersion, so it binds large fragments too weakly. A star marks what is adsorbed. Each fragment is alone in its cell on a clean face, where a film that grows is crowded and rough. Energies are electronic, with no zero-point energy unless they say so. The slab is Sc32Si32, with its lowest 32 atoms held, in a cell of 1.16 nm² by 25 Å, with a dipole correction. Its k-mesh is 2×2 shifted for structures and 3×3 for energies, which are extrapolated from a Gaussian smearing of 0.2 eV. Each energy had a search for lower electronic states. rev-vdW-DF2's also tested for a magnet, and the other methods have spin only where it found one. Wavenumbers are with the slab held still, so by the reduced mass the stretch of a bond to one of its atoms is too low, by up to about half where that atom is much the lighter. Reactants and products are each at their lowest found, and apart, from runs that aren't among those timed here. For a metal complex that any cycle doses, a whole silane, H2, O2, O3 and N2O, that is only among the forms in which it lands from the gas. Free molecules and solids were relaxed in rev-vdW-DF2 too, in cells and meshes of their own, and each method has one cutoff for them and the slab. Atoms count as bonded within 1.22 times the sum of their covalent radii plus 0.1 Å, and hollows of different stacking aren't told apart.", "search": "The learned potential PET-MAD began 18 scans and 40 guesses with the bonds half made, and refined the lowest, which it also tried at 24 other places. Another learned potential climbed from 32 copies of the lowest tops. DFT tried 2 of the lowest paths, and a lower one may exist. Moves between sites and conformers are taken to be faster than the step. One calculator jumped between all these structures, which is the likely cause of any warning on its trajectory's energy.", "known_errors": ["Against 15 barriers of small molecules on Ru, Rh, Ir and NiAl, derived from measurements (three are those of functionals that match molecular beams, one of them RPBE), the mean absolute error was 0.41 eV (46% of the mean size) in rev-vdW-DF2, 0.50 (55%) in r²SCAN+rVV10, 0.35 (39%) in optB88-vdW and 0.16 (18%) in RPBE. On average rev-vdW-DF2 put the 7 from the gas 0.56 eV (77%) too low, the 5 splittings on the surface 0.29 eV (31%) too low and the 3 recombinations 0.28 eV (22%) too high. In rev-vdW-DF2, 29 differences between them of over 0.2 eV (0.87 on average) were 58% off, and 86% had the right sign. So rev-vdW-DF2 missed our pass mark (0.2 eV and 25%, with differences under 50% off and 85% right in sign). RPBE met it. Trends between faces are barely tested. No measured case had a halogen, a precursor or a large ligand, or was on Mo or a silicide.", "A random 162 steps were searched again on PET-MAD alone, about three times as hard and from another seed. In rev-vdW-DF2 its top was over 0.1 eV lower (about 14% of a typical barrier) in 24, and that much higher in 11. Only 10 of the lower ones were converged saddles that lead to the products, and those were at most 0.5 eV lower.", "As a test of the program alone, VASP made r²SCAN+rVV10 single points on the same structures for 1099 steps of smaller fragments without spin. Its barriers differed from our DFT code's by a mean 0.004 eV (0.6% of their mean size), and by at most 0.03."], "outcome": "The top is a saddle that was converged on DFT's forces, with a negative curvature along its mode. DFT relaxations from its two sides gave the structures before and after it. Those could stop at 0.05 eV/Å, so either may be a shelf and no true minimum. The saddle's mode hardly changes the reacting Si–Br distance, so it's mainly another motion, such as a turn, a slide or an approach to the slab.", "top_above_the_reactants_eV": {"rev-vdW-DF2": 0.0, "r²SCAN+rVV10": 0.0, "optB88-vdW": 0.0, "RPBE": -0.01, "range": "0.01 eV, of values near zero (0.00 eV without RPBE)"}, "top_above_the_free_molecule_eV": {"rev-vdW-DF2": -3.23, "r²SCAN+rVV10": -3.13, "optB88-vdW": -3.43, "RPBE": -2.01, "range": "1.42 eV, 48% of their mean size (0.30 eV without RPBE)", "signs": "agree"}, "reaction_energy_eV": {"rev-vdW-DF2": -1.34, "r²SCAN+rVV10": -1.5, "optB88-vdW": -1.35, "RPBE": -1.46, "range": "0.16 eV, 11% of their mean size (0.16 eV without RPBE)", "signs": "agree"}, "rates": {"about": "By transition-state theory, at kT/h over the highest in free energy of the top and the two sides, with no tunnelling, diffusion or count of equivalent paths. Where two fragments meet, a constant is per site, and is to be multiplied by both coverages. The adsorbate's atoms vibrate harmonically on a rigid slab, with imaginary modes and those under 50 cm⁻¹ raised to that, which understates the entropy of what is loosely bound.", "°C": [200, 300, 400], "forward": {"rev-vdW-DF2_zero_point_change_to_the_top_eV": 0.0, "rev-vdW-DF2_prefactor_over_the_top_at_300_°C_per_s": "1.4e+12", "log10_rate_constant_per_s": {"rev-vdW-DF2": [12.2, 12.2, 12.2], "r²SCAN+rVV10": [12.2, 12.2, 12.2], "optB88-vdW": [12.2, 12.2, 12.2], "RPBE": [12.3, 12.3, 12.3], "range": [0.1, 0.1, 0.1], "range_without_RPBE": [0.0, 0.0, 0.0]}}, "backward": {"rev-vdW-DF2_zero_point_change_to_the_top_eV": 0.0, "rev-vdW-DF2_prefactor_over_the_top_at_300_°C_per_s": "6.5e+11", "log10_rate_constant_per_s": {"rev-vdW-DF2": [-2.4, 0.0, 1.8], "r²SCAN+rVV10": [-4.2, -1.4, 0.5], "optB88-vdW": [-2.5, 0.0, 1.7], "RPBE": [-3.7, -1.0, 0.9], "range": [1.8, 1.4, 1.3], "range_without_RPBE": [1.8, 1.4, 1.3]}}, "from_the_gas": {"about": "Of an ideal gas that is trapped at every collision, and then either leaves or takes this step, on 15 sites a nm².", "collisions_per_site_and_s_at_10_Pa": [4600.0, 4200.0, 3900.0], "log10_chance_per_collision": {"rev-vdW-DF2": [0.0, 0.0, 0.0], "r²SCAN+rVV10": [0.0, 0.0, 0.0], "optB88-vdW": [0.0, 0.0, 0.0], "RPBE": [0.0, 0.0, 0.0], "range": [0.0, 0.0, 0.0], "range_without_RPBE": [0.0, 0.0, 0.0]}}}, "in_rev-vdW-DF2": {"apart": {"SiBr3Cl*": "Cl to 2 Sc; Br to 2 Sc (×2)", "Br*": "Br to 2 Sc", "SiBr2Cl*": "Si to 1 Sc; Br to 2 Sc; Br to 1 Sc"}, "along_the_path": {"before": {"eV_against_the_top_on_the_structures_mesh": 0.0, "parting_Si2–Br3_Å": 2.73, "bonded": "Cl to 2 Sc; Br to 2 Sc (×2)"}, "top": {"eV_against_the_top_on_the_structures_mesh": 0.0, "parting_Si2–Br3_Å": 2.68, "bonded": "Cl to 2 Sc; Br to 2 Sc (×2)"}, "after": {"eV_against_the_top_on_the_structures_mesh": -1.22, "parting_Si2–Br3_Å": 5.13, "bonded": "Cl to 1 Sc; Si to 1 Sc; Br to 2 Sc (×2)"}}, "at_the_top": {"bonds_to_the_slab_Å": {"Cl1–Sc(s)": [2.79, 2.96], "Br3–Sc(s)": [2.78, 3.14], "Br5–Sc(s)": [2.83, 2.94]}, "own_bonds_Å": {"Cl1–Si2": 2.38, "Si2–Br3": 2.68, "Si2–Br4": 2.3, "Si2–Br5": 2.73}, "bader_charge_e": -1.6, "bader_charges_e": {"Cl1": -0.73, "Si2": 1.06, "Br3": -0.65, "Br4": -0.62, "Br5": -0.66}, "work_function_eV": {"clean": 2.93, "with_it": 4.31}, "d_band_centre_of_the_bonded_atoms_when_clean_eV": 1.38, "largest_move_of_a_slab_atom_Å": 0.25, "wavenumbers_cm-1": "12i 24 27 52 59 73 101 111 118 131 141 157 202 269 356", "structure_Å": "Cl1 0.00 0.00 2.33; Si2 -1.53 -1.77 2.75; Br3 -3.35 0.17 2.45; Br4 -1.47 -1.75 5.05; Br5 0.72 -3.27 2.40; Sc(s) -1.39 1.20 0.22; Sc(s) 1.49 -1.45 0.22; Sc(s) -3.81 -1.32 0.14; Sc(s) -0.82 -4.05 0.15"}}, "notes": ["SiBr3Cl* is taken as it lands from the gas, with no full bond from its Si to the slab. A form with one may be much lower, and may be the one in which it lands on another face."], "doubts": ["Some of these results are doubtful; see the notes after them."], "notes_on_the_results": {"doubts": ["On PET-MAD the molecule broke as it landed in 103 of 112 tries, so it probably also has a faster way to split than this one."]}, "run_times": ["a search for a fragment's poses with the learned potential PET-MAD (69 atoms): 620 s on 16 vCPUs (AMD EPYC).", "a search for a step's saddles with the learned potential PET-MAD (69 atoms): 1,426 s on 16 vCPUs (Intel Xeon).", "rev-vdW-DF2 search for a saddle and its ends in our DFT code, with the learned potential PET-MAD choosing the steps (69 atoms): 2,242 s on 16 vCPUs (AMD EPYC).", "rev-vdW-DF2 relaxation of a slab in our DFT code (64 atoms): 66 s on 16 vCPUs (Intel Xeon).", "rev-vdW-DF2 single point on a slab in our DFT code, with a search for lower electronic states, 3 runs (64 to 69 atoms): 26 to 657 s each on 16 vCPUs (AMD EPYC, Intel Xeon).", "r²SCAN+rVV10 single point on a slab in our DFT code, with a search for lower electronic states, 2 runs (64 to 69 atoms): 96 to 99 s each on 16 vCPUs (AMD EPYC).", "optB88-vdW single point on a slab in our DFT code, with a search for lower electronic states, 2 runs (64 to 69 atoms): 34 to 52 s each on 16 vCPUs (AMD EPYC, Intel Xeon).", "RPBE single point on a slab in our DFT code, with a search for lower electronic states, 2 runs (64 to 69 atoms): 28 to 48 s each on 16 vCPUs (AMD EPYC, Intel Xeon).", "searches for saddles and their ends with a learned potential, and not DFT (69 atoms): 6 s on one shared H100.", "rev-vdW-DF2 force constants of an adsorbate by finite differences in our DFT code (69 atoms): 523 s on 16 vCPUs (Intel Xeon)."]}